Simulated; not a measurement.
{"formula": "Na2SnHBr5", "space_group": "Cmc2_1", "property": "electric field gradients and quadrupole couplings", "method": {"name": "r²SCAN+rVV10", "program": "dft", "known_error": "In our tests on 74 crystals, 83 quadrupole couplings of various elements lay typically 10% from the measured ones, and within 25% four times in five, though small ones can be far off."}, "notes": ["The gradients are for atoms at rest. Vzz is the tensor's principal value of largest size. A coupling is the size of eQVzz/h, for the isotope's tabulated quadrupole moment Q (Stone, IAEA, INDC(NDS)-0833, 2021). A site's number counts its element's sites in the structure's order.", "Spin–orbit coupling is left out, which can move the gradients at and beside Sn. In our tests it moved some heavy elements' by next to nothing, and Bi's in Bi₂Se₃ by over half.", "Our tests had no ²H.", "The remaining notes are on the crystal's structure and ground state.", "The gap of a halide in r²SCAN+rVV10 is typically 25 to 35% too narrow, by our tests."], "caution": "Some of these results are doubtful; see the notes after them.", "structure": {"cell": {"a": 4.15, "b": 18.629, "c": 12.51}, "sites": [["Na", "4a", 0, 0.1461, 0], ["Na", "4a", 0, 0.121, 0.3251], ["Sn", "4a", 0, 0.1747, 0.6679], ["H", "4a", 0, 0.4877, 0.0452], ["Br", "4a", 0, 0.0278, 0.6868], ["Br", "4a", 0, 0.3055, 0.3351], ["Br", "4a", 0, 0.3466, 0.6655], ["Br", "4a", 0, 0.3201, 0.9938], ["Br", "4a", 0, 0.488, 0.4355]], "relaxed_in": "r²SCAN+rVV10", "starting_structure": "a calculated one from the Alexandria database"}, "values": {"sites": {"Na1": {"Vzz_1e21_V_per_m2": 0.58, "asymmetry": 0.17, "isotope": "23Na", "quadrupole_coupling_size_MHz": 1.47, "highest_NQR_line_MHz": 0.739}, "Na2": {"Vzz_1e21_V_per_m2": 0.43, "asymmetry": 0.04, "isotope": "23Na", "quadrupole_coupling_size_MHz": 1.07, "highest_NQR_line_MHz": 0.536}, "Sn": {"Vzz_1e21_V_per_m2": -8.28, "asymmetry": 0.01}, "H": {"Vzz_1e21_V_per_m2": 1.72, "asymmetry": 0.04, "isotope": "2H", "quadrupole_coupling_size_MHz": 0.119, "highest_NQR_line_MHz": 0.09}, "Br1": {"Vzz_1e21_V_per_m2": 20.7, "asymmetry": 0.01, "Vzz_axis": "towards a neighbouring Sn", "isotope": "79Br", "quadrupole_coupling_size_MHz": 155, "highest_NQR_line_MHz": 77.4}, "Br2": {"Vzz_1e21_V_per_m2": -14.6, "asymmetry": 0.05, "Vzz_axis": "at 87° to its shortest bond (to Sn)", "isotope": "79Br", "quadrupole_coupling_size_MHz": 109, "highest_NQR_line_MHz": 54.7}, "Br3": {"Vzz_1e21_V_per_m2": 2.41, "asymmetry": 0.96, "Vzz_axis": "at 55° to its shortest bond (to Na)", "isotope": "79Br", "quadrupole_coupling_size_MHz": 18.0, "highest_NQR_line_MHz": 10.3}, "Br4": {"Vzz_1e21_V_per_m2": -11.9, "asymmetry": 0.27, "Vzz_axis": "along b (along its bonds to H and Na)", "isotope": "79Br", "quadrupole_coupling_size_MHz": 89.0, "highest_NQR_line_MHz": 45.1}, "Br5": {"Vzz_1e21_V_per_m2": 58.4, "asymmetry": 0.03, "Vzz_axis": "towards a neighbouring H", "isotope": "79Br", "quadrupole_coupling_size_MHz": 436, "highest_NQR_line_MHz": 218}}}, "ground_state": {"method": "r²SCAN+rVV10", "program": "dft", "energy_above_hull_meV_per_atom": 75, "magnetic_order": "none"}, "notes_on_the_results": {"notes": ["By Löwdin's projections, Br1's p orbital along the axis of Vzz holds 1.69 electrons, and the two across it 1.91 each on average; Br2's p orbital along the axis of Vzz holds 1.93 electrons, and the two across it 1.78 each on average; Br5's p orbital along the axis of Vzz holds 1.33 electrons, and the two across it 1.96 each on average. These counts move charge from anions to cations, so they compare only between sites with like neighbours, and to about 0.03 electron. In our tests such counts followed large changes of a gradient, but not always those of about 10%.", "Where the asymmetry is near 1, Vzz's sign and axis say little.", "The remaining notes are on the crystal's structure and ground state.", "The crystal's relaxation moved far from the starting structure.", "The crystal's strongest bonds, judged by their lengths, formed layers before its relaxation, and now form a three-dimensional network."]}, "run_times": {"this_property": ["r²SCAN+rVV10 single point with electric field gradients (18 atoms, 80 k-points): 17 s on 16 vCPUs (Intel Xeon).", "r²SCAN+rVV10 single point (18 atoms, 80 k-points): 33 s on 16 vCPUs (Intel Xeon).", "Together these used 13 vCPU-minutes."]}}